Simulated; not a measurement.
{"formula": "C13H9Cl2N5OS2", "space_group": "P-1", "property": "effective masses", "method": {"name": "r²SCAN+rVV10 without spin–orbit coupling or phonons, as the bare bands' conductivity masses, averaged over each edge's carriers at 300 K", "program": "The DFT code and BoltzTraP2 26.3.1"}, "notes": ["A carrier's mass is the harmonic mean over directions.", "The distance to the next band is the least at one k-point, among the states within 0.1 eV of the edge.", "A density-of-states mass gives the effective density of states at 300 K, and can lie under the conductivity mass where a band isn't parabolic.", "Values are capped at 50 mₑ. A heavier mass is only rough, and the interpolation's noise can make it far too light.", "Coordinates of k are in the reciprocal axes of the conventional cell.", "The remaining notes are on the crystal's structure and ground state.", "In a crystal of molecules, the gap in r²SCAN+rVV10 was typically 35 to 45% narrower than by G₀W₀ in our tests."], "caution": "Some of these results are doubtful; see the notes after them.", "structure": {"cell": {"a": 7.01, "b": 11.388, "c": 11.369, "alpha": 115.74, "beta": 96.7, "gamma": 105.89}, "sites": [["C", "2i", -0.0155, 0.1364, 0.2183], ["C", "2i", 0.0886, 0.3832, 0.7227], ["C", "2i", 0.119, 0.3806, 0.8443], ["C", "2i", 0.1243, 0.0613, 0.2287], ["C", "2i", 0.144, 0.3291, 0.1669], ["C", "2i", 0.1863, 0.5018, 0.7143], ["C", "2i", 0.2527, 0.5004, 0.9596], ["C", "2i", 0.3015, 0.4866, 0.3671], ["C", "2i", 0.3205, 0.6202, 0.8312], ["C", "2i", 0.3584, 0.6219, 0.956], ["C", "2i", 0.3703, 0.9718, 0.2835], ["C", "2i", 0.4809, 0.7519, 0.2155], ["C", "2i", 0.4881, 0.2573, 0.9186], ["H", "2i", 0.0409, 0.2867, 0.8483], ["H", "2i", 0.1144, 0.8603, 0.7139], ["H", "2i", 0.1107, 0.9194, 0.8861], ["H", "2i", 0.0832, 0.2647, 0.0582], ["H", "2i", 0.1592, 0.5012, 0.6184], ["H", "2i", 0.2787, 0.4983, 0.0546], ["H", "2i", 0.323, 0.6963, 0.2083], ["H", "2i", 0.3994, 0.5857, 0.4536], ["H", "2i", 0.4207, 0.2935, 0.7505], ["O", "2i", 0.3385, 0.1743, 0.9202], ["N", "2i", 0.1005, 0.2788, 0.2515], ["N", "2i", 0.1268, 0.9517, 0.125], ["N", "2i", 0.2023, 0.3786, 0.3813], ["N", "2i", 0.266, 0.8997, 0.1551], ["N", "2i", 0.2701, 0.4617, 0.237], ["S", "2i", 0.2992, 0.1109, 0.3783], ["S", "2i", 0.4405, 0.0705, 0.6496], ["Cl", "2i", 0.0768, 0.7664, 0.4225], ["Cl", "2i", 0.4309, 0.7667, 0.816]], "relaxed_in": "r²SCAN+rVV10", "starting_structure": "a measured one from the Crystallography Open Database"}, "values": {"electron_mass_mₑ": 19, "electron_masses_by_direction_mₑ": {"at 7° from the normal to the bc plane": 10, "at 5° from [011]": 17, "at 7° from [01−1]": "over 50"}, "electron_density_of_states_mass_mₑ": 8.4, "effective_density_of_conduction_states_at_300_K_per_cm3": 6.1e+20, "conduction_bottom_at": "zone-boundary point k = (0.5, 0, 0)", "distance_to_the_next_conduction_band_eV": 0.19, "hole_mass_mₑ": 33, "hole_masses_by_direction_mₑ": {"at 14° from c": 18, "at 14° from the normal to the bc plane": 39, "at 20° from b": "over 50"}, "hole_density_of_states_mass_mₑ": 11, "effective_density_of_valence_states_at_300_K_per_cm3": 8.9e+20, "valence_top_at": "zone-boundary point k = (0, 0.5, 0)", "distance_to_the_next_valence_band_eV": 0.14}, "ground_state": {"method": "r²SCAN+rVV10", "program": "dft", "energy_above_hull_meV_per_atom": 358, "magnetic_order": "none"}, "notes_on_the_results": {"notes": ["Electrons, whose edge lies at the zone-boundary point k = (0.5, 0, 0): 10.5 mₑ at 7° from the normal to the bc plane, 17.3 at 5° from [011] and 160 at 7° from [01−1], with a harmonic mean of 18.8. Their density-of-states mass, with all bands and valleys, is 8.36 mₑ. At the edge's own wavevector, the next band lies 0.38 eV higher. Among the states within 0.1 eV of the edge, that vertical distance falls to about 0.19 eV.", "Holes, whose edge lies at the zone-boundary point k = (0, 0.5, 0): 18.1 mₑ at 14° from c, 39.1 at 14° from the normal to the bc plane and 100 at 20° from b, with a harmonic mean of 33.0. Their density-of-states mass, with all bands and valleys, is 10.8 mₑ. At the edge's own wavevector, the next band lies 0.24 eV lower. Among the states within 0.1 eV of the edge, that vertical distance falls to about 0.14 eV.", "HSE06 puts the valence top at zone-boundary point k = (0.5, 0, 0), so the holes' masses may differ from these.", "The remaining notes are on the crystal's structure and ground state.", "Its volume ends 6% smaller than in the measured structure from which it began. The calculation leaves out thermal and zero-point expansion."], "on_the_method": {"known_error": "We have no test on crystals of molecules or on bands as narrow as its electrons' and holes', whose masses depend strongly on the functional, and whose real carriers often hop as small polarons."}}, "run_times": {"this_property": ["r²SCAN+rVV10 single point with band energies, 4 runs (64 atoms, 12 k-points): from 28 s (bands at 46 k-points) to 3.2 min (bands at 320 k-points) on 16 vCPUs (Intel Xeon), summing to 6.7 min.", "BoltzTraP2, band interpolation and Boltzmann transport (64 atoms, 6 bands, 53 irreducible k-points): 3 s on 4 vCPUs (Intel Xeon).", "Together these used 1.8 vCPU-hours."]}}